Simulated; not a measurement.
{"formula": "BiSbTe3", "space_group": "P2/m", "property": "a dopant's or impurity's charge states, levels and formation energy", "of": {"defect": "interstitial Ta"}, "series": ["Guests between the atoms in BiSbTe3 (P2/m)", "Ta between the atoms in different crystals"], "results": {"r²SCAN+rVV10": {"method": {"name": "r²SCAN+rVV10 supercell at one k-point, searched from several starting structures in PBEsol, corrected for its size, and set against HSE06's band edges, with the energies of the states that are stable or nearly so from a larger supercell of 100 atoms at four k-points", "program": "VASP 6.6.1 for the supercells and the alignment of the band edges, and our DFT code for the host's permittivities, gap in HSE06 and competing phases, with our own scripts for the search, the relaxations and the size correction", "known_error": "As it's run here, against 10 measured levels of interstitials (all in Si or Ge), this method was 0.08 eV off on average, or 7% of the gap (18% at worst), where guessing mid-gap is 27% off. Any that it didn't find in the gap (2) count as at its edge. That passed our mark. As it's run here, against 33 measured levels of 4d and 5d metals on a site (21 in Si or Ge), this method was 0.18 eV off on average, or 14% of the gap (35% at worst), and mostly too high, where guessing mid-gap is 26% off. Any that it didn't find in the gap (5) count as at its edge. That passed our mark. For impurities of all sorts it missed our pass mark in Ge, since it lacked over a fifth of the levels and it often mistook the change from one guest to another: 29 levels were 24% of the gap off on average, and mostly too high. The tests of the method as it's run here weren't blind: the calculation, and our rules for which values count, were refined after results on those cases had been seen, though nothing was fitted to them. Formation energies were checked only for 8 interstitial 3d metals in Si, and were 0.43 eV (16%) from measured ones on average, and mostly too low.", "formation_energies": "They are VASP's, all lowered by 0.05 eV, which is our DFT code's difference from it on single points at a charge of +3, each with its own elements. That is because VASP's PAW files here are lighter."}, "values": {"host_band_gap_in_HSE06_eV": 0.6, "stable_charges": null, "transition_levels": [{"charges": "+5/+3", "above_valence_band_eV": 0.15, "below_conduction_band_eV": 0.45}, {"charges": "+3/+2", "above_valence_band_eV": 0.35, "below_conduction_band_eV": 0.25}, {"charges": "+2/+1", "above_valence_band_eV": 0.4, "below_conduction_band_eV": 0.2}, {"charges": "+1/0", "above_valence_band_eV": null, "below_conduction_band_eV": null}], "formation_energy_with_fermi_level_at_valence_band_top_eV": {"+5": 1.22, "+4": 1.41, "+3": 1.53, "+2": 1.89, "+1": 2.29, "0": null}, "formation_energy_with_fermi_level_in_mid_gap_eV": 2.44, "growth_for_these_energies": {"favours_the_defect": "most", "chemical_potentials_from_elements_at_0_K_eV": {"Ta": -0.84}, "in_equilibrium_with": ["elemental Sb", "solid Sb₂Te₃ from the Materials Project", "solid TaTe₂ from the Materials Project"]}, "unpaired_electrons": {"+5": 0, "+3": null, "+2": 1, "+1": 2}, "capture_of_a_carrier": {"check_of_the_relaxation_energy": {"method": "r²SCAN+rVV10 in VASP, on its own structures, corrected for each cell's size", "in_the_first_supercell_at_one_k_point_eV": 0.1, "in_100_atoms_with_four_k_points_eV": 0.13}, "charge_before": 2, "captures": "hole", "zero_phonon_line_eV": 0.36, "relaxation_energy_eV": 0.1, "mean_phonon_energy_meV": null, "huang_rhys_factor": null, "classical_barrier_to_nonradiative_capture_eV": null, "emission_peak_if_radiative_eV": 0.26, "emission_width_at_300_K_eV": 0.17}}, "bader_charges": {"method": "Bader's partition of r²SCAN+rVV10's density in our DFT code, on VASP's structures and spins, in units of e. They are usually much smaller than formal charges.", "by_the_cell's_charge": {"+5": {"guest": 1.5, "nearest_neighbours": [{"element": "Te", "count": 6, "mean_charge": -0.43, "in_the_perfect_crystal": -0.38}]}, "+3": {"guest": 1.37, "nearest_neighbours": [{"element": "Sb", "count": 1, "mean_charge": 0.34, "in_the_perfect_crystal": 0.6}, {"element": "Te", "count": 6, "mean_charge": -0.45, "in_the_perfect_crystal": -0.38}]}, "+2": {"guest": 1.29, "nearest_neighbours": [{"element": "Sb", "count": 1, "mean_charge": 0.29, "in_the_perfect_crystal": 0.6}, {"element": "Te", "count": 6, "mean_charge": -0.47, "in_the_perfect_crystal": -0.38}]}, "+1": {"guest": 1.2, "nearest_neighbours": [{"element": "Sb", "count": 1, "mean_charge": 0.23, "in_the_perfect_crystal": 0.6}, {"element": "Te", "count": 6, "mean_charge": -0.48, "in_the_perfect_crystal": -0.38}]}, "−1": {"guest": 1.07, "nearest_neighbours": [{"element": "Bi", "count": 1, "mean_charge": 0.4, "in_the_perfect_crystal": 0.77}, {"element": "Sb", "count": 2, "mean_charge": 0.21, "in_the_perfect_crystal": 0.6}, {"element": "Te", "count": 4, "mean_charge": -0.61, "in_the_perfect_crystal": -0.54}]}}}, "second_code": {"method": "Our DFT code repeated the stable states in r²SCAN+rVV10 as single points on VASP's structures and spins, with its own PAW files and its own energies of the elements. It then searched each for a lower electronic state, with the spin free and the atoms held. The structures, the band edges, any change in a larger supercell and any hydrogen-like estimate are taken from the first calculation, so those aren't checked.", "levels_above_valence_band": {"(+5/+3)": {"VASP_eV": 0.15, "dft_eV": 0.15, "difference_as_percent_of_the_gap": -0.3}, "(+3/+2)": {"VASP_eV": 0.35, "dft_eV": 0.36, "difference_as_percent_of_the_gap": 0.8}, "(+2/+1)": {"VASP_eV": 0.4, "dft_eV": 0.41, "difference_as_percent_of_the_gap": 0.7}}, "formation_energy_from_the_elements_in_mid_gap": {"VASP_eV": 1.65, "dft_eV": 1.6, "difference_as_percent": -2.9}, "search_by_charge": {"+5": "It found no state more than 0.05 eV lower.", "+3": "It found no state more than 0.05 eV lower.", "+2": "It found no state more than 0.05 eV lower.", "+1": "It found no state more than 0.05 eV lower.", "−1": "It found no state more than 0.05 eV lower."}}, "g0w0": {"method": "Our DFT code ran G₀W₀ from r²SCAN, without spin–orbit coupling, on the host's own cell, with a k-mesh of 4×2×2, and on the defect's closed shells, with the supercell's 50 sites and one k-point. A closed shell's quasiparticle gives the level with the atoms held, and our own code corrects that for the cell's size, taking its charge as a point. VASP's energy of the relaxation that follows is added where an electron leaves, and subtracted where one arrives. A level that takes several electrons at once is the mean of its steps. These levels weren't converged in the cell's size or checked against measurements, and a d or f level can depend strongly on the functional from which G₀W₀ starts.", "host's_gap_eV": 0.57, "levels": {"(+5/+3)": {"r²SCAN+rVV10's_level_as_percent_of_HSE06's_gap": 26, "G₀W₀'s_level_above_its_valence_band_eV": 0.14, "as_percent_of_its_gap": 24, "steps": [{"from_charge": 5, "to_charge": 4, "G₀W₀'s_level_with_the_atoms_held_eV": 0.33, "r²SCAN+rVV10's_relaxation_energy_eV": 0.16, "change_in_a_larger_supercell_eV": 0.04}, {"from_charge": 3, "to_charge": 4, "G₀W₀'s_level_with_the_atoms_held_eV": -0.14, "r²SCAN+rVV10's_relaxation_energy_eV": 0.29, "change_in_a_larger_supercell_eV": -0.09}]}, "(+3/+2)": {"r²SCAN+rVV10's_level_as_percent_of_HSE06's_gap": 59, "G₀W₀'s_level_above_its_valence_band_eV": 0.38, "as_percent_of_its_gap": 66, "steps": [{"from_charge": 3, "to_charge": 2, "G₀W₀'s_level_with_the_atoms_held_eV": 0.38, "r²SCAN+rVV10's_relaxation_energy_eV": 0.1, "change_in_a_larger_supercell_eV": 0.1}]}}}}, "HSE06": {"method": {"name": "HSE06 supercell at one k-point, with the atoms relaxed from where r²SCAN+rVV10 left them after a search in PBEsol, and corrected for its size, with r²SCAN+rVV10's changes of energy in a larger supercell of 100 atoms at four k-points", "program": "Our DFT code, after the semilocal runs in VASP 6.6.1, with our own scripts for the search, the relaxations and the size correction", "known_error": "As it's run here, against 9 measured levels of interstitials (all in Si or Ge), this method was 0.13 eV off on average, or 12% of the gap (28% at worst), where guessing mid-gap is 26% off. Any that it didn't find in the gap (2) count as at its edge. That missed our pass mark, since it lacked over a fifth of the levels. It gave no value for 1 more. As it's run here, against 33 measured levels of 4d and 5d metals on a site (21 in Si or Ge), this method was 0.12 eV off on average, or 10% of the gap (32% at worst), and mostly too high, where guessing mid-gap is 26% off. Any that it didn't find in the gap (6) count as at its edge. That passed our mark. For impurities of all sorts it missed our pass mark in Ge, since it lacked over a fifth of the levels and it often mistook the change from one guest to another: 30 levels were 24% of the gap off on average, and mostly too high. The tests of the method as it's run here weren't blind: the calculation, and our rules for which values count, were refined after results on those cases had been seen, though nothing was fitted to them."}, "values": {"host_band_gap_eV": 0.63, "stable_charges": null, "transition_levels": [{"charges": "+5/+3", "above_valence_band_eV": 0.15, "below_conduction_band_eV": 0.49}, {"charges": "+3/+2", "above_valence_band_eV": 0.39, "below_conduction_band_eV": 0.24}, {"charges": "+2/+1", "above_valence_band_eV": 0.44, "below_conduction_band_eV": 0.2}, {"charges": "+1/-1", "above_valence_band_eV": null, "below_conduction_band_eV": null}], "capture_of_a_carrier": {"check_of_the_relaxation_energy": {"method": "r²SCAN+rVV10 in VASP, on its own structures, corrected for each cell's size", "in_the_first_supercell_at_one_k_point_eV": 0.1, "in_100_atoms_with_four_k_points_eV": 0.13}, "charge_before": 2, "captures": "hole", "zero_phonon_line_eV": 0.39, "relaxation_energy_eV": 0.13, "mean_phonon_energy_meV": null, "huang_rhys_factor": null, "classical_barrier_to_nonradiative_capture_eV": null, "emission_peak_if_radiative_eV": 0.26, "emission_width_at_300_K_eV": 0.2}}}, "DD-RSH-CAM": {"method": {"name": "DD-RSH-CAM supercell at one k-point, with the atoms relaxed from where r²SCAN+rVV10 left them after a search in PBEsol, and corrected for its size, with r²SCAN+rVV10's changes of energy in a larger supercell of 100 atoms at four k-points", "program": "Our DFT code, after the semilocal runs in VASP 6.6.1, with our own scripts for the search, the relaxations and the size correction", "known_error": "As it's run here, against 9 measured levels of interstitials (all in Si or Ge), this method was 0.23 eV off on average, or 20% of the gap (54% at worst), and mostly too high, where guessing mid-gap is 26% off. Any that it didn't find in the gap (2) count as at its edge. That missed our pass mark, since it lacked over a fifth of the levels. It gave no value for 1 more. As it's run here, against 31 measured levels of 4d and 5d metals on a site (21 in Si or Ge), this method was 0.17 eV off on average, or 13% of the gap (32% at worst), and mostly too high, where guessing mid-gap is 25% off. Any that it didn't find in the gap (6) count as at its edge. That passed our mark. It gave no value for 2 more. For impurities of all sorts it missed our pass mark in Ge, since it lacked over a fifth of the levels and it often mistook the change from one guest to another: 30 levels were 23% of the gap off on average, and mostly too high. The tests of the method as it's run here weren't blind: the calculation, and our rules for which values count, were refined after results on those cases had been seen, though nothing was fitted to them."}, "values": {"host_band_gap_eV": 0.47, "stable_charges": [5, 3, 2, 1, 0], "further_charges_may_be_stable": true, "transition_levels": [{"charges": "+5/+3", "above_valence_band_eV": 0.02, "below_conduction_band_eV": 0.45}, {"charges": "+3/+2", "above_valence_band_eV": 0.26, "below_conduction_band_eV": 0.21}, {"charges": "+2/+1", "above_valence_band_eV": 0.3, "below_conduction_band_eV": 0.18}, {"charges": "+1/0", "above_valence_band_eV": null, "below_conduction_band_eV": null}], "capture_of_a_carrier": {"check_of_the_relaxation_energy": {"method": "r²SCAN+rVV10 in VASP, on its own structures, corrected for each cell's size", "in_the_first_supercell_at_one_k_point_eV": 0.1, "in_100_atoms_with_four_k_points_eV": 0.13}, "charge_before": 2, "captures": "hole", "zero_phonon_line_eV": 0.26, "relaxation_energy_eV": 0.11, "mean_phonon_energy_meV": null, "huang_rhys_factor": null, "classical_barrier_to_nonradiative_capture_eV": null, "emission_peak_if_radiative_eV": null, "emission_width_at_300_K_eV": null}}}}, "agreement": "This defect has no settled list of stable charges in r²SCAN+rVV10 or HSE06, so the functionals aren't compared on those, or on whether it has donor or acceptor levels. Of the levels that can be compared, (+5/+3) differs most: r²SCAN+rVV10, HSE06 and DD-RSH-CAM put it 25%, 24% and 4% of the way up their gaps, and differ by 21% of the gap. Levels that aren't settled in r²SCAN+rVV10, HSE06 and DD-RSH-CAM are left out of this comparison, and may differ more. These results aren't independent: the hybrids start from r²SCAN+rVV10's structures and spins, or from each other's, and try no other charge, and r²SCAN+rVV10 takes HSE06's band edges.", "formation_energy_from_the_elements_in_mid_gap": {"about": "The guest comes from its element at 0 K, and any atom that it replaces returns to its own, so no compound limits their chemical potentials. The Fermi level is in the middle of HSE06's gap, and each method has its own lowest charge there. The elements have r²SCAN's structures and magnetic orders in each method, but for weak moments and moves worth under 0.05 eV, and any change that r²SCAN found in a larger supercell is added in each. Unless it's noted otherwise, the r²SCAN and rev-vdW-DF2 values are VASP's, shifted by our DFT code's difference from it on single points in r²SCAN. The HSE06 value comes from the same code and supercells as its levels, with no dispersion forces. The rev-vdW-DF2 value comes from single points in VASP on r²SCAN's structures and spins, at each charge within 0.5 eV of the lowest in r²SCAN. HSE06's and rev-vdW-DF2's formation energies haven't been checked against measurements.", "r²SCAN+rVV10": {"program": "VASP, shifted towards our DFT code", "charge": 3, "energy_eV": 1.6}, "HSE06": {"no_value": "It isn't settled in this method."}, "rev-vdW-DF2": {"program": "VASP, shifted towards our DFT code", "charge": 3, "energy_eV": 1.71}, "agreement": {"on_the_sign": "they agree", "spread_eV": 0.11, "spread_as_percent_of_the_mean_size": 7}}, "explaining_quantities": {"about": "These are for the first supercell, and the charges that came out stable, except those whose energy is only an estimate. Each functional relaxes from the last one's structure, and stops once it's predicted to gain under 8 meV more (16 in r²SCAN, after its first step), so distances may be a few hundredths of an Å off its own minimum, or still the last one's. One k-point can split bonds that should be equal, by as much as 6% for a soft centre in a narrow gap, and so a splitting of that size doesn't show a real distortion. A guest's move off its site may be false too. Orbitals are Kohn–Sham ones at the supercell's one k-point, which misses the band edges, and count from that functional's own valence-band top with no correction for the cell's charge, so they aren't transition levels. The nearest atoms needn't all be bonded.", "host_band_edges_on_r²SCAN+rVV10's_structure_with_the_mean_potentials_aligned": {"r²SCAN+rVV10": {"valence_band_top_eV": 0.0, "conduction_band_bottom_eV": 0.44}, "HSE06": {"valence_band_top_eV": -0.16, "conduction_band_bottom_eV": 0.44}}, "host_static_permittivity_in_r²SCAN_principal_values": [27.1, 157.0, 159.9], "r²SCAN+rVV10": {"moments_and_shares": "within VASP's atomic spheres", "by_charge": {"+5": {"is_settled": false, "nearest_atoms_Å": {"Te": [2.65, 2.71, 2.81, 2.84, 2.89, 3.13]}, "largest_move_of_a_host_atom_Å": 0.42, "the_cell's_moment_μB": 0, "highest_filled_orbital": {"eV": -0.34, "percent_on_the_guest": 8}, "lowest_empty_orbital": {"eV": 0.29, "percent_on_the_guest": 46}}, "+3": {"is_settled": false, "nearest_atoms_Å": {"Te": [2.74, 2.79, 2.82, 2.9, 3.03, 3.05], "Sb": [2.82]}, "largest_move_of_a_host_atom_Å": 0.32, "the_cell's_moment_μB": 0, "highest_filled_orbital": {"eV": -0.15, "percent_on_the_guest": 22}, "lowest_empty_orbital": {"eV": 0.29, "percent_on_the_guest": 41}}, "+2": {"is_settled": false, "nearest_atoms_Å": {"Te": [2.79, 2.81, 2.85, 2.89, 3.0, 3.08], "Sb": [2.8]}, "largest_move_of_a_host_atom_Å": 0.37, "the_cell's_moment_μB": 1, "moment_on_the_guest_μB": 0.51, "highest_filled_orbital": {"eV": 0.02, "percent_on_the_guest": 41}, "lowest_empty_orbital": {"eV": 0.36, "percent_on_the_guest": 35}}, "+1": {"is_settled": false, "nearest_atoms_Å": {"Sb": [2.76], "Te": [2.81, 2.83, 2.88, 2.88, 3.04, 3.07]}, "largest_move_of_a_host_atom_Å": 0.36, "the_cell's_moment_μB": 2, "moment_on_the_guest_μB": 0.86, "highest_filled_orbital": {"eV": 0.16, "percent_on_the_guest": 35}, "lowest_empty_orbital": {"eV": 0.49, "percent_on_the_guest": 14}}, "-1": {"is_settled": false, "nearest_atoms_Å": {"Te": [2.51, 2.96, 2.97, 2.99], "Sb": [2.78, 2.8], "Bi": [2.9]}, "largest_move_of_a_host_atom_Å": 0.67, "the_cell's_moment_μB": 0, "highest_filled_orbital": {"eV": 0.11, "percent_on_the_guest": 20}, "lowest_empty_orbital": {"eV": 0.7, "percent_on_the_guest": 2}}}}, "HSE06": {"moments_and_shares": "Hirshfeld's and Voronoi's, in our DFT code", "by_charge": {"+5": {"is_settled": false, "nearest_atoms_Å": {"Te": [2.63, 2.7, 2.8, 2.83, 2.89, 3.12]}, "largest_move_of_a_host_atom_Å": 0.43, "the_cell's_moment_μB": 0, "highest_filled_orbital": {"eV": -0.29, "percent_on_the_guest": 4}, "lowest_empty_orbital": {"eV": 0.64, "percent_on_the_guest": 31}}, "+3": {"is_settled": false, "nearest_atoms_Å": {"Te": [2.73, 2.77, 2.81, 2.87, 2.99, 3.03], "Sb": [2.82]}, "largest_move_of_a_host_atom_Å": 0.38, "the_cell's_moment_μB": 0, "highest_filled_orbital": {"eV": -0.13, "percent_on_the_guest": 13}, "lowest_empty_orbital": {"eV": 0.65, "percent_on_the_guest": 27}}, "+2": {"is_settled": false, "nearest_atoms_Å": {"Te": [2.79, 2.81, 2.83, 2.86, 2.95, 3.06], "Sb": [2.8]}, "largest_move_of_a_host_atom_Å": 0.42, "the_cell's_moment_μB": 1, "moment_on_the_guest_μB": 0.65, "highest_filled_orbital": {"eV": 0.03, "percent_on_the_guest": 30}, "lowest_empty_orbital": {"eV": 0.7, "percent_on_the_guest": 23}}, "+1": {"is_settled": false, "nearest_atoms_Å": {"Sb": [2.76], "Te": [2.82, 2.83, 2.85, 2.87, 3.0, 3.05]}, "largest_move_of_a_host_atom_Å": 0.41, "the_cell's_moment_μB": 2, "moment_on_the_guest_μB": 1.11, "highest_filled_orbital": {"eV": 0.21, "percent_on_the_guest": 28}, "lowest_empty_orbital": {"eV": 0.82, "percent_on_the_guest": 8}}, "-1": {"is_settled": false, "nearest_atoms_Å": {"Te": [2.5, 2.93, 2.94, 2.97], "Sb": [2.79, 2.8], "Bi": [2.89]}, "largest_move_of_a_host_atom_Å": 0.73, "the_cell's_moment_μB": 0, "highest_filled_orbital": {"eV": 0.12, "percent_on_the_guest": 14}, "lowest_empty_orbital": {"eV": 0.99, "percent_on_the_guest": 1}}}}, "DD-RSH-CAM": {"moments_and_shares": "Hirshfeld's and Voronoi's, in our DFT code", "by_charge": {"+5": {"nearest_atoms_Å": {"Te": [2.65, 2.7, 2.81, 2.83, 2.89, 3.12]}, "largest_move_of_a_host_atom_Å": 0.42, "the_cell's_moment_μB": 0, "highest_filled_orbital": {"eV": -0.34, "percent_on_the_guest": 6}, "lowest_empty_orbital": {"eV": 0.43, "percent_on_the_guest": 31}}, "+3": {"nearest_atoms_Å": {"Te": [2.73, 2.78, 2.81, 2.87, 3.0, 3.03], "Sb": [2.82]}, "largest_move_of_a_host_atom_Å": 0.36, "the_cell's_moment_μB": 0, "highest_filled_orbital": {"eV": -0.16, "percent_on_the_guest": 14}, "lowest_empty_orbital": {"eV": 0.44, "percent_on_the_guest": 28}}, "+2": {"nearest_atoms_Å": {"Te": [2.79, 2.8, 2.83, 2.86, 2.95, 3.05], "Sb": [2.81]}, "largest_move_of_a_host_atom_Å": 0.4, "the_cell's_moment_μB": 1, "moment_on_the_guest_μB": 0.63, "highest_filled_orbital": {"eV": -0.02, "percent_on_the_guest": 29}, "lowest_empty_orbital": {"eV": 0.49, "percent_on_the_guest": 24}}, "+1": {"nearest_atoms_Å": {"Sb": [2.77], "Te": [2.82, 2.83, 2.85, 2.87, 3.0, 3.04]}, "largest_move_of_a_host_atom_Å": 0.39, "the_cell's_moment_μB": 2, "moment_on_the_guest_μB": 1.07, "highest_filled_orbital": {"eV": 0.14, "percent_on_the_guest": 26}, "lowest_empty_orbital": {"eV": 0.62, "percent_on_the_guest": 9}}}}}, "structure": {"host": {"relaxed_in": "r²SCAN+rVV10", "relaxed_by": "our DFT code", "cell": {"a": 7.526, "b": 4.339, "c": 10.692, "beta": 103.61}, "sites": [["Bi", "2m", 0.3967, 0, 0.1951], ["Sb", "2n", 0.1013, 0.5, 0.8084], ["Te", "1a", 0, 0, 0], ["Te", "1e", 0.5, 0.5, 0], ["Te", "2m", 0.2064, 0, 0.646], ["Te", "2n", 0.2771, 0.5, 0.3604]], "starting_structure": "an ordered model of a disordered alloy, made by putting other elements into a structure from the Materials Project or the Crystallography Open Database and relaxing it with the learned potential PET-OMat"}, "defect_in_r²SCAN+rVV10": {"supercell_vectors_Å": [[-7.526, 8.678, 0.004], [5.016, 4.339, 10.388], [2.51, 8.678, -10.393]], "the_16_nearest_atoms_from_the_guest_by_charge_Å": {"+5, not settled": [["Te", -1.0, -2.13, -1.21], ["Te", -0.98, 2.27, -1.12], ["Te", -2.13, 0.12, 1.84], ["Te", 2.59, 0.13, -1.15], ["Te", 1.28, -1.81, 1.86], ["Te", 1.31, 2.16, 1.84], ["Sb", 0.26, 0.15, -3.31], ["Sb", 0.22, 0.21, 3.81], ["Bi", -3.62, 2.16, -2.8], ["Te", -4.95, 0.11, -1.08], ["Te", -2.34, -4.24, 1.68], ["Bi", -3.76, -1.99, -2.86], ["Te", 2.69, -4.27, -1.14], ["Sb", 0.36, -4.39, -2.96], ["Te", -2.31, 4.52, 1.72], ["Te", 2.7, 4.53, -1.08]], "+3, not settled": [["Te", 2.59, 0.09, -0.89], ["Te", -1.26, 2.28, -0.99], ["Te", -1.31, -2.36, -0.82], ["Sb", -0.07, 0.28, -2.81], ["Te", 1.02, -1.9, 1.94], ["Te", -2.38, 0.03, 1.87], ["Te", 1.01, 2.1, 1.96], ["Sb", -0.06, 0.13, 3.88], ["Sb", 0.03, -4.23, -2.67], ["Te", 2.43, -4.32, -0.96], ["Te", 2.43, 4.38, -0.95], ["Bi", -3.87, -2.12, -2.68], ["Bi", 3.75, -2.2, -2.79], ["Te", 1.12, -2.09, -4.66], ["Te", -5.14, 0.04, -0.94], ["Bi", 3.76, 2.33, -2.83]], "+2, not settled": [["Te", -1.25, -2.37, -0.79], ["Sb", 0.02, 0.34, -2.78], ["Te", 2.65, 0.11, -0.92], ["Te", -1.24, 2.37, -0.99], ["Te", 1.1, -1.87, 1.91], ["Te", -2.35, 0.05, 1.87], ["Te", 1.06, 2.12, 1.96], ["Sb", -0.01, 0.12, 3.85], ["Sb", 0.04, -4.22, -2.69], ["Te", 2.45, -4.28, -0.97], ["Bi", -3.79, -2.09, -2.66], ["Te", 2.47, 4.42, -0.94], ["Bi", 3.77, -2.16, -2.76], ["Te", -5.09, 0.07, -0.95], ["Bi", -3.87, 2.18, -2.73], ["Te", 1.17, -2.05, -4.66]], "+1, not settled": [["Sb", -0.03, 0.36, -2.74], ["Te", -1.31, -2.36, -0.79], ["Te", 2.69, 0.11, -0.86], ["Te", 1.06, -1.88, 1.9], ["Te", -1.31, 2.38, -0.96], ["Te", -2.41, 0.05, 1.86], ["Te", 1.02, 2.14, 1.96], ["Sb", -0.07, 0.1, 3.82], ["Te", 2.4, -4.25, -0.95], ["Sb", -0.01, -4.22, -2.66], ["Bi", -3.8, -2.09, -2.63], ["Bi", 3.71, -2.12, -2.75], ["Te", 2.43, 4.41, -0.94], ["Te", 1.12, -2.02, -4.64], ["Bi", 3.74, 2.31, -2.76], ["Bi", -3.89, 2.2, -2.7]], "-1, not settled": [["Te", 0.03, -0.13, 2.5], ["Sb", 1.42, -2.39, 0.11], ["Sb", 1.38, 2.43, 0.19], ["Bi", -2.88, 0.04, 0.28], ["Te", 2.36, 0.01, -1.79], ["Te", -1.25, 2.06, -1.74], ["Te", -1.24, -2.05, -1.79], ["Bi", -0.08, -0.02, -4.1], ["Te", 3.74, -2.15, 1.96], ["Te", 0.0, -4.39, 1.84], ["Te", 3.76, 2.21, 1.94], ["Te", 0.04, 4.38, 1.93], ["Bi", 4.91, 0.04, 0.19], ["Te", -3.93, -2.23, 1.97], ["Te", -3.9, 2.28, 2.03], ["Bi", -2.56, -4.26, 0.17]]}}}, "notes": {"on all the methods": ["Charges from +5 to −1 were calculated, in a supercell of 50 atoms whose images lie 11.5 Å apart. There, at one mean-value k-point, away from Γ, VASP relaxed 242 defect structures with PBEsol, and then, with r²SCAN+rVV10, the best at each charge that the defect held. A relaxation stops, often at its first step in the second functional, once it is predicted to gain under 4 meV more in the first or 8 meV in the second (16 after its first step), and that gain is counted. One that runs out of steps may have up to 50 meV left. The size correction (after Kumagai and Oba) uses a static permittivity of 27 to 160 by axis. Across a direct gap of only 0.47 eV that permittivity may be too large, and so the correction too small. It may also be unconverged. Of the structures in PBEsol, 168 began from random places, at charges of +5, +4, +3, +2, +1, 0 and −1, and two of these came to no usable end. An earlier best structure at each such charge was also relaxed further in PBEsol, towards a tolerance of 0.2 meV. Where PBEsol left other forms near the best there, the lowest few were relaxed in r²SCAN+rVV10 too. Last, six in PBEsol began from the best structure of a nearby charge. That stage found no clearly lower state that is counted. Since the first supercell's size can decide between close structures, seven more of them, at charges of +5, +4, +3, 0 and −1, were relaxed in r²SCAN+rVV10 in a larger one too. So was one that came of relaxing a winner's structure at a nearby charge in the first supercell, at a charge of +1. For the charge −1 such a structure lies 0.21 eV (34% of HSE06's gap) below the earlier choice there, and 0.03 eV above it in the first supercell. It takes that one's place in both cells. A structure that was replaced didn't go on to the hybrids, in which it could be the lower.", "Only its likeliest places and some random ones were calculated, so a lower one may have been missed.", "A guest that takes a host atom's site, and leaves that atom between the others, can count as this defect too, but the search often misses such forms. The values aren't compared with those of the two as separate defects, which may cost less.", "Only the nearest neighbours are listed, so longer bonds may be left out.", "Every value leaves out spin–orbit coupling, which in r²SCAN+rVV10 narrows the host's gap by 0.35 eV (78%). It is strong in the 5d shell of Ta, so any level or spin that involves that shell is less sure.", "The host was relaxed with its symmetry kept. On a coarser k-mesh that both codes took, VASP's gap with the supercell's PAW files differs from our DFT code's in HSE06 by −0.069 eV (−11.4%), and in DD-RSH-CAM by −0.055 eV (−11.9%). The conduction-band bottom is set by our DFT code's gap, so depths below it from VASP's cells would change by as much against VASP's own.", "DD-RSH-CAM's share of exact exchange comes from the electronic permittivity in r²SCAN, and wasn't made self-consistent. Fitted to the screening in the random-phase approximation on r²SCAN's bands, its inverse range is 1.17 Å⁻¹.", "Spin–orbit coupling closes the host's gap in r²SCAN, or nearly does, and may invert its bands, so that gap's change may understate how far the edges move.", "The search can still miss a lower structure. In 91 settled defects of a random sample, twelve further random starting structures at each charge that they held lowered the least energy at some Fermi level by over 0.1 eV in 11, in r²SCAN's first supercell. The median of those falls was 0.4 eV (17% of the gap), and the largest 1.9 eV. Counting unstable charges too, 27 of 424 states fell by over 0.1 eV. This record's search had one more round than was tested there, and how often that still misses a structure wasn't measured.", "To scale any error here, 0.1 eV is 17% of this crystal's gap in HSE06. The tests and other runs of ours that the methods' notes cite mostly used earlier builds of the programs."], "on r²SCAN+rVV10": ["Aligned by the mean electrostatic potential, HSE06's valence-band top lies 0.16 eV below r²SCAN+rVV10's, and its conduction-band bottom 0.01 eV above r²SCAN+rVV10's, whose gap is 0.44 eV with the supercell's settings. Unless it is said below, a deep level stays put while those edges move, so its depth changes by that edge's shift.", "With r²SCAN+rVV10, VASP also relaxed the states that are stable or nearly so in a larger supercell, of 100 atoms whose images lie 15.1 Å apart, and corrected them likewise. That changed their energies by +0.28 eV at +5, +0.32 eV at +4, +0.22 eV at +3, +0.33 eV at +2, +0.33 eV at +1, +0.42 eV at 0 and +0.27 eV at −1. In that cell they and the perfect crystal were last relaxed with four k-points in place of one, which by itself changed their energies by up to 0.07 eV, except that a state with a trapped or a widely spread carrier kept one, and takes that change from a state without it. The results include those changes, while the structures and the relaxation that follows a capture are the first cell's. Any other charge takes the change of the nearest one that was repeated, or of that one's earlier structure where the larger cell chose another. Counting from the valence-band top, and with the structures that the larger cell chose, the first cell alone gave (+5/+4) at 0.15 eV; (+4/+3) at 0.22 eV; (+3/+2) at 0.25 eV; (+2/+1) at 0.40 eV; (+1/0) at 0.55 eV. A still larger cell might move (+3/+2) and the formation energy by up to as much again, either way.", "The level (+5/+3) takes more than one electron at once, but there the charge +4 lies 0.03 eV higher, so near that a negative U isn't shown. The level (+1/0) isn't given: a further electron may well be held like the one before it, but this method can't show how deeply. Whatever that state's energy, the charges +1 and −1 cross 0.56 eV above the valence-band top and 0.04 eV below the conduction-band bottom, so the donor level is at least that deep.", "At a charge of +3, it has 6 Te at 2.74 to 3.05 Å and 1 Sb at 2.82 Å. At a charge of +2, with one unpaired electron and 62% of the atoms' spin on one Ta, it has 6 Te at 2.79 to 3.08 Å and 1 Sb at 2.80 Å. At a charge of +1, with two unpaired electrons and 60% of the atoms' spin on one Ta, it has 1 Sb at 2.76 Å and 6 Te at 2.81 to 3.07 Å. At a charge of +5, it has 6 Te at 2.65 to 3.13 Å. At a charge of −1, it has 4 Te at 2.51 to 2.99 Å, 2 Sb at 2.79 Å and 1 Bi at 2.90 Å.", "These energies put the crystal 2 meV per atom above its competing phases of other formulas, which is within the functional's error, so it is taken as level with them, which narrows the chemical potentials' range or fixes them. From its element at 0 K, whatever else that would form, it costs 0.84 eV less.", "At a charge of +2 the defect can capture a hole from the valence-band top, which frees 0.36 eV. The atoms then move, by 2.7 amu^½ Å in mass-weighted distance, and give 0.10 eV to phonons, so the emission peaks at 0.26 eV. Of that relaxation, 0.03 eV is the correction for the cell's size, mostly for the ions' polarisation beyond it. The motion and its forces are only those within the cell. They relax too little within the cell for the phonons' energy to be told from noise, but by a classical estimate the band is 0.17 eV wide at half its height at 300 K. As it came, that energy is 14 meV, for a Huang–Rhys factor of 7.2, which is only for information. The two states' parabolas cross 0.17 eV up, which is the classical barrier to capture without light. Any error in HSE06's gap passes into these energies. This isn't the light of a transition within Ta's own d or f shells, which wasn't calculated. With so little relaxation the barrier can't be told from noise either. In our tests of an earlier version of this method in GaN, emission peaks were 0.15 to 0.9 eV too low, or 4 to 26% of its gap.", "Where Ta has a partly filled d or f shell, its levels are less sure, since r²SCAN misplaces such a shell. The spin isn't settled, since in the first supercell, with two unpaired electrons the charge of +3 lies only about 0.07 eV higher than with none. That near the valence-band top, and at so high a charge, (+5/+3) may not lie in the gap at all, given the error of the correction for the cell's size. At a charge of +5 the correction for the cell's size is 0.6 eV. It takes the charge as a point, and hasn't been tested here at so high a charge, so what rests on that state is less sure than usual.", "These further numbers aren't settled. By r²SCAN+rVV10's own states, at +5, +4, +3, +2, +1, 0 and −1, (+1/0) lies 0.05 eV inside the conduction band. A carrier in a wide orbital is counted from its band edge there, and moves with it from r²SCAN to HSE06. The energy of so spread an electron depends on the cell. At its one k-point, the perfect crystal's lowest empty level lies 0.20 eV above the conduction-band bottom.", "Whether a charge more negative than 0 is stable isn't known, since that turns on an energy that this method can't give.", "These numbers aren't settled, and are only for information. The charges that came out stable are +5, +3, +2, +1 and −1. With the Fermi level at the valence-band top, the formation energy came out at 2.90 eV or less at a charge of 0 and 3.42 eV at −1. A bound isn't a run's energy, but that of the next charge with a weakly bound carrier added. Counted from the valence-band top, the runs put the level (+1/−1) at 0.56 eV.", "The level (+5/+3) lies inside r²SCAN's own valence band, and would leave the gap if it moved with that edge to HSE06's. The charge +2 is stable by only 0.02 eV, which is within this method's error, so it may not be stable at all.", "The chemical potentials rest on energies at 0 K in r²SCAN+rVV10, by our DFT code, of the elements, the host and any competing phases, each relaxed within its symmetry and searched for lower magnetic states in small cells. Those phases were picked from lists of known and predicted crystals by earlier calculations and learned potentials' estimates, so one may have been missed. Unmeasured cells that seem to be only the host with a little of the guest weren't counted."], "on HSE06": ["Our DFT code then relaxed the perfect cell and nine of the defect's structures in HSE06, on the same lattice but without dispersion forces. The perfect cell's atoms moved by up to 0.05 Å, which gained 0.05 eV, and the defect's structures were given the same moves beforehand. The valence-band top and the gap of 0.63 eV are HSE06's by our DFT code for the crystal's own cell, whose atoms were relaxed likewise, but on a k-mesh and with its symmetry kept. That widened the gap by 0.03 eV.", "At each structure's end our DFT code searched for a lower electronic state, with the net spin free. The atoms were held in that search, so it can miss a state that is lower only once they have moved. For the states that count it found none more than 0.03 eV lower.", "With r²SCAN+rVV10, VASP also relaxed the states that are stable or nearly so in a larger supercell, of 100 atoms whose images lie 15.1 Å apart, and corrected them likewise. That changed their energies by +0.28 eV at +5, +0.32 eV at +4, +0.22 eV at +3, +0.33 eV at +2, +0.33 eV at +1, +0.42 eV at 0 and +0.27 eV at −1. In that cell they and the perfect crystal were last relaxed with four k-points in place of one, which by itself changed their energies by up to 0.07 eV, except that a state with a trapped or a widely spread carrier kept one, and takes that change from a state without it. HSE06 wasn't run in that cell, and its energies at those charges are given the same changes. A still larger cell might move a level by up to as much again, either way. Any other charge takes the change of the nearest one that was repeated, or of that one's earlier structure where the larger cell chose another.", "As the Fermi level rises through the gap, the defect's charge seems to go from +5 to +3, then +2, then +1, then −1. (+5/+3) lies 0.15 eV above the valence-band top and 0.49 eV below the conduction-band bottom. It takes more than one electron at once, but there the charge +4 lies 0.01 eV higher, so near that a negative U isn't shown. (+3/+2) lies 0.39 eV above the valence-band top and 0.24 eV below the conduction-band bottom. (+2/+1) lies 0.44 eV above the valence-band top and 0.20 eV below the conduction-band bottom. (+1/−1) isn't settled: at a charge of 0, a further electron may well be held like the one before it, but this method can't show by how much. Whatever that state's energy, the charges +1 and −1 cross 0.57 eV above the valence-band top and 0.07 eV below the conduction-band bottom, so the donor level is at least that deep. The charge of −1 may not be stable at all, since the state at a charge of 0 may lie lower.", "Counting from the valence-band top, the study from r²SCAN+rVV10's energies, in HSE06's gap of 0.60 eV on r²SCAN's structure, has (+5/+3) at 0.15 eV; (+3/+2) at 0.36 eV; (+2/+1) at 0.40 eV; (+1/−1) unsettled at 0.56 eV. Not all of that study's levels are settled.", "At a charge of +3, it has 6 Te at 2.73 to 3.03 Å and 1 Sb at 2.82 Å. At a charge of +2, with one unpaired electron and 62% of the atoms' spin on one Ta, it has 6 Te at 2.79 to 3.06 Å and 1 Sb at 2.80 Å. At a charge of +5, it has 6 Te at 2.63 to 3.12 Å. At a charge of +1, with two unpaired electrons and 55% of the atoms' spin on one Ta, it has 1 Sb at 2.76 Å and 6 Te at 2.82 to 3.05 Å. At a charge of −1, it has 4 Te at 2.50 to 2.97 Å, 2 Sb at 2.79 Å and 1 Bi at 2.89 Å, and one Te atom has moved 0.7 Å away from it.", "The defect's own relaxation in HSE06 gained 0.06 eV at +5, 0.05 eV at +4, 0.08 eV at +3, 0.07 eV at +2, 0.07 eV at +1, 0.09 eV at 0 and 0.06 eV at −1.", "At a charge of +2 the defect can capture a hole from the valence-band top, which frees 0.39 eV. The atoms then move, by 2.9 amu^½ Å in mass-weighted distance, and give 0.13 eV to phonons, so the emission peaks at 0.26 eV. Of that relaxation, 0.07 eV is the correction for the cell's size, mostly for the ions' polarisation beyond it. The motion and its forces are only those within the cell. They relax too little within the cell for the phonons' energy to be told from noise, but by a classical estimate the band is 0.20 eV wide at half its height at 300 K. As it came, that energy is 13 meV, for a Huang–Rhys factor of 10.5, which is only for information. The two states' parabolas cross 0.13 eV up, which is the classical barrier to capture without light. Any error in HSE06's gap passes into these energies. This isn't the light of a transition within Ta's own d or f shells, which wasn't calculated. With so little relaxation the barrier can't be told from noise either. This hybrid's light, as it's calculated here, wasn't checked against measurement.", "Where Ta has a partly filled d or f shell, its levels are less sure, since its starting structures and spins come from semilocal functionals, and a hybrid too can misplace such a shell. That near the valence-band top, and at so high a charge, (+5/+3) may not lie in the gap at all, given the error of the correction for the cell's size. At a charge of +5 the correction for the cell's size is 0.2 eV. It takes the charge as a point, and hasn't been tested here at so high a charge, so what rests on that state is less sure than usual.", "These further numbers aren't settled. By HSE06's own states, at +5, +4, +3, +2, +1, 0 and −1, (+1/0) lies 0.07 eV inside the conduction band. The energy of so spread an electron depends on the cell. At its one k-point, the perfect crystal's lowest empty level lies 0.26 eV above the conduction-band bottom, and the electron gains up to 0.08 eV by exchange with itself.", "The charge +2 is stable by only 0.02 eV, which is within this method's error, so it may not be stable at all."], "on DD-RSH-CAM": ["Our DFT code then relaxed the perfect cell and nine of the defect's structures in DD-RSH-CAM, on the same lattice but without dispersion forces. The perfect cell's atoms moved by up to 0.02 Å, which gained 0.00 eV, and the defect's structures were given the same moves beforehand. The valence-band top and the gap of 0.47 eV are DD-RSH-CAM's by our DFT code for the crystal's own cell, whose atoms were relaxed likewise, but on a k-mesh and with its symmetry kept. That widened the gap by 0.01 eV. DD-RSH-CAM's share of exact exchange falls from 100% at short range to 3% at long range, which is the inverse of the crystal's electronic permittivity, and is half way between at 0.4 Å.", "At each structure's end our DFT code searched for a lower electronic state, with the net spin free. The atoms were held in that search, so it can miss a state that is lower only once they have moved. For the states that count it found none more than 0.03 eV lower.", "With r²SCAN+rVV10, VASP also relaxed the states that are stable or nearly so in a larger supercell, of 100 atoms whose images lie 15.1 Å apart, and corrected them likewise. That changed their energies by +0.28 eV at +5, +0.32 eV at +4, +0.22 eV at +3, +0.33 eV at +2, +0.33 eV at +1, +0.42 eV at 0 and +0.27 eV at −1. In that cell they and the perfect crystal were last relaxed with four k-points in place of one, which by itself changed their energies by up to 0.07 eV, except that a state with a trapped or a widely spread carrier kept one, and takes that change from a state without it. DD-RSH-CAM wasn't run in that cell, and its energies at those charges are given the same changes. A still larger cell might move a level by up to as much again, either way. Any other charge takes the change of the nearest one that was repeated, or of that one's earlier structure where the larger cell chose another.", "As the Fermi level rises through the gap, the defect's charge goes from +5 to +3, then +2, then +1, then 0. (+5/+3) lies 0.02 eV above the valence-band top and 0.45 eV below the conduction-band bottom. It takes more than one electron at once, but there the charge +4 lies 0.02 eV higher, so near that a negative U isn't shown. (+3/+2) lies 0.26 eV above the valence-band top and 0.21 eV below the conduction-band bottom. (+2/+1) lies 0.30 eV above the valence-band top and 0.18 eV below the conduction-band bottom. (+1/0) isn't settled: at a charge of 0, a further electron may well be held like the one before it, but this method can't show by how much. It isn't known whether the defect can turn negative.", "Counting from the valence-band top, the study from r²SCAN+rVV10's energies, in HSE06's gap of 0.6 eV, has (+5/+3) at 0.15 eV; (+3/+2) at 0.36 eV; (+2/+1) at 0.40 eV; (+1/−1) unsettled at 0.56 eV. That puts (+5/+3) 0.45 eV, (+3/+2) 0.25 eV and (+2/+1) 0.20 eV below HSE06's conduction-band bottom. Not all of that study's levels are settled.", "At a charge of +3, it has 6 Te at 2.73 to 3.03 Å and 1 Sb at 2.82 Å. At a charge of +2, with one unpaired electron and 60% of the atoms' spin on one Ta, it has 6 Te at 2.79 to 3.05 Å and 1 Sb at 2.81 Å. At a charge of +5, it has 6 Te at 2.65 to 3.12 Å. At a charge of +1, with two unpaired electrons and 53% of the atoms' spin on one Ta, it has 1 Sb at 2.77 Å and 6 Te at 2.82 to 3.04 Å.", "At a charge of −1 it can rearrange, but the best such structure that was found misses being stable by 0.04 eV where it comes nearest: it has 4 Te at 2.52 to 2.97 Å, 2 Sb at 2.79 Å and 1 Bi at 2.90 Å.", "The defect's own relaxation in DD-RSH-CAM gained 0.02 eV at +5, 0.02 eV at +4, 0.02 eV at +3, 0.03 eV at +2, 0.03 eV at +1, 0.03 eV at 0 and 0.02 eV at −1.", "At a charge of +2 the defect can capture a hole from the valence-band top, which frees 0.26 eV. The atoms then move, by 2.7 amu^½ Å in mass-weighted distance, and give 0.11 eV to phonons, so the emission peaks at 0.15 eV. Of that relaxation, 0.06 eV is the correction for the cell's size, mostly for the ions' polarisation beyond it. The motion and its forces are only those within the cell. They relax too little within the cell for the phonons' energy to be told from noise, but by a classical estimate the band is 0.18 eV wide at half its height at 300 K. As it came, that energy is 13 meV, for a Huang–Rhys factor of 8.8, which is only for information. The two states' parabolas cross 0.05 eV up, which is the classical barrier to capture without light. Any error in DD-RSH-CAM's gap passes into these energies. This isn't the light of a transition within Ta's own d or f shells, which wasn't calculated. With so little relaxation the barrier can't be told from noise either. By these energies so much of what the capture frees goes to phonons that it would hardly give light, so its peak and width are only for information. This hybrid's light, as it's calculated here, wasn't checked against measurement.", "Where Ta has a partly filled d or f shell, its levels are less sure, since its starting structures and spins come from semilocal functionals, and a hybrid too can misplace such a shell. That near the valence-band top, and at so high a charge, (+5/+3), (+3/+2) and (+2/+1) may not lie in the gap at all, given the error of the correction for the cell's size. At a charge of +5 the correction for the cell's size is 0.2 eV. It takes the charge as a point, and hasn't been tested here at so high a charge, so what rests on that state is less sure than usual.", "These further numbers aren't settled. By DD-RSH-CAM's own states, at +5, +4, +3, +2, +1, 0 and −1, (+1/0) lies 0.09 eV inside the conduction band. The energy of so spread an electron depends on the cell. At its one k-point, the perfect crystal's lowest empty level lies 0.25 eV above the conduction-band bottom, and the electron gains up to 0.06 eV by exchange with itself.", "The charge +2 is stable by only 0.02 eV, which is within this method's error, so it may not be stable at all."]}, "run_times": ["HSE06 single point, with a search for lower states, in our DFT code (50 atoms): 13 s on one H100.", "HSE06 relaxation, with a search for lower states, in our DFT code, 10 runs (50 to 51 atoms): 161 to 1,534 s each on 8 vCPUs (AMD EPYC, Intel Xeon).", "HSE06 band edges of the host in our DFT code (10 atoms): 12 s on 16 vCPUs (AMD EPYC).", "HSE06 relaxation of the host's own cell in our DFT code (10 atoms): 47 s on 8 vCPUs (AMD EPYC).", "HSE06 band edges of the host in our DFT code (10 atoms): 24 s on 8 vCPUs (AMD EPYC).", "DD-RSH-CAM single point, with a search for lower states, in our DFT code, 2 runs (50 to 51 atoms): 219 to 437 s each on 8 vCPUs (AMD EPYC, Intel Xeon).", "DD-RSH-CAM relaxation, with a search for lower states, in our DFT code, 10 runs (50 to 51 atoms): 155 to 1,899 s each on 8 vCPUs (AMD EPYC, Intel Xeon).", "DD-RSH-CAM band edges of the host in our DFT code (10 atoms): 14 s on 16 vCPUs (AMD EPYC).", "DD-RSH-CAM relaxation of the host's own cell in our DFT code (10 atoms): 58 s on 8 vCPUs (AMD EPYC).", "DD-RSH-CAM band edges of the host in our DFT code (10 atoms): 74 s on 8 vCPUs (Intel Xeon).", "HSE06 single point, with a search for lower states, in our DFT code (51 atoms): 358 s on 8 vCPUs (Intel Xeon).", "HSE06 single point of a reference in our DFT code (1 atoms): 13 s on 8 vCPUs (AMD EPYC).", "r²SCAN+rVV10 single point, with a search for lower states, in our DFT code, 6 runs (50 to 51 atoms): 94 to 201 s each on 8 vCPUs (AMD EPYC, Intel Xeon).", "r²SCAN+rVV10 single point of a reference in our DFT code (1 atoms): 6 s on 8 vCPUs (Intel Xeon).", "G₀W₀ of the host in our DFT code (10 atoms): 101 s on 16 vCPUs (Intel Xeon).", "G₀W₀ of a doped supercell in our DFT code, 2 runs (51 atoms): 93 to 138 s each on 16 vCPUs (Intel Xeon)."]}